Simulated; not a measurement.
{"formula": "Ti3Co20B6", "space_group": "Fm-3m", "property": "phonon spectrum", "method": {"name": "harmonic phonons by finite displacements in r²SCAN", "program": "The DFT code for the forces and phonopy 4.13 for the interpolation, with our own scripts for the force constants and sums", "known_error": "In our tests on crystals that r²SCAN makes magnetic metals, the highest optical frequency at Γ, without any longitudinal shift, was typically 4% from the measured one and at worst 19% (12 crystals), but it gave a stable ferromagnet (hcp Co) a large imaginary mode in two programs."}, "notes": ["The force constants are from frozen waves at 3 distinct wavevectors, on a superlattice that is at least 14 Å across.", "The electrons are smeared by 0.15 eV, which weakens any anomaly that comes from the Fermi surface.", "The sums over the modes are given whether or not the crystal survives to each temperature, and leave out anharmonicity, thermal expansion, the electrons' part and the spins' part.", "The k-points can move a metal's low modes far: in our tests a denser mesh raised one by half in one metal, and made a large imaginary one real in another.", "An instability that the Fermi surface causes between the calculated wavevectors could be missed, as could a weak one to a uniform strain.", "The Debye temperature is that of a Debye spectrum with the same mean frequency, and can lie far from the usual one, which rests on the sound waves.", "The dispersion's lines are in the reciprocal axes of the conventional cell, and run from Γ up to the wave that doubles the primitive cell. A point with * is interpolated, which is least sure for the lowest branches, and can make a real mode imaginary.", "The remaining notes are on the crystal's structure and ground state.", "r²SCAN puts the magnetic metals Cr, Fe and Co too low in energy beside many of their compounds, so one that has been made can seem unstable, most of all where that element is among its competing phases.", "r²SCAN can give a metal moments that are too large, or that the real one lacks, and can choose the wrong order."], "values": {"has_imaginary_modes": false, "highest_frequency_cm-1": 587, "optical_frequencies_at_gamma_cm-1": [137, 137, 137, 156, 156, 156, 158, 158, 158, 164, 164, 173, 186, 186, 186, 195, 195, 201, 201, 201, 206, 206, 206, 209, 209, 209, 210, 210, 210, 216, 216, 216, 223, 223, 223, 238, 244, 244, 244, 244, 244, 245, 253, 268, 268, 268, 271, 271, 271, 274, 274, 274, 281, 281, 281, 294, 294, 294, 303, 303, 305, 305, 307, 307, 307, 326, 449, 449, 449, 449, 483, 483, 560, 560, 560, 565, 565, 565, 581, 581, 581, 582, 582, 582], "frequencies_at_zone_boundary_cm-1": {"L": [99, 99, 99, 99, 126, 144, 144, 161, 162, 169, 169, 172, 172, 174, 175, 180, 180, 180, 181, 181, 196, 196, 196, 196, 199, 200, 211, 211, 216, 217, 218, 220, 221, 221, 226, 226, 228, 229, 231, 231, 236, 239, 239, 243, 244, 244, 254, 254, 256, 262, 262, 271, 271, 271, 271, 274, 278, 280, 280, 296, 296, 307, 307, 308, 308, 314, 314, 317, 324, 449, 458, 458, 463, 482, 482, 558, 562, 562, 566, 566, 566, 579, 579, 579, 583, 583, 583], "X": [112, 112, 114, 120, 120, 140, 146, 146, 149, 149, 169, 172, 172, 172, 174, 175, 183, 184, 184, 194, 197, 199, 200, 205, 206, 208, 208, 210, 210, 217, 222, 222, 224, 224, 225, 225, 225, 225, 227, 229, 235, 235, 241, 243, 243, 245, 252, 256, 256, 260, 260, 260, 269, 271, 271, 274, 279, 279, 284, 284, 287, 289, 309, 311, 317, 319, 319, 323, 323, 444, 466, 466, 470, 480, 484, 558, 560, 560, 563, 567, 567, 578, 578, 578, 578, 587, 587]}, "dispersion_cm-1": {"(ζ, 0, 0)": {"ζ = 0": [0, 0, 0, 137, 137, 137, 156, 156, 156, 158, 158, 158, 164, 164, 173, 186, 186, 186, 195, 195, 201, 201, 201, 206, 206, 206, 209, 209, 209, 210, 210, 210, 216, 216, 216, 223, 223, 223, 238, 244, 244, 244, 244, 244, 245, 253, 268, 268, 268, 271, 271, 271, 274, 274, 274, 281, 281, 281, 294, 294, 294, 303, 303, 305, 305, 307, 307, 307, 326, 449, 449, 449, 449, 483, 483, 560, 560, 560, 565, 565, 565, 581, 581, 581, 582, 582, 582], "ζ = 1/2*": [61, 61, 107, 129, 134, 134, 147, 152, 152, 159, 166, 166, 167, 171, 171, 171, 178, 188, 189, 189, 189, 193, 204, 204, 204, 207, 212, 212, 212, 216, 217, 220, 220, 224, 224, 225, 225, 229, 232, 235, 240, 244, 244, 244, 247, 252, 254, 261, 261, 261, 268, 268, 268, 272, 272, 278, 280, 280, 288, 288, 289, 297, 307, 309, 311, 314, 314, 315, 326, 445, 457, 457, 459, 482, 483, 560, 560, 561, 562, 566, 566, 579, 579, 580, 580, 585, 585], "ζ = 1": [112, 112, 114, 120, 120, 140, 146, 146, 149, 149, 169, 172, 172, 172, 174, 175, 183, 184, 184, 194, 197, 199, 200, 205, 206, 208, 208, 210, 210, 217, 222, 222, 224, 224, 225, 225, 225, 225, 227, 229, 235, 235, 241, 243, 243, 245, 252, 256, 256, 260, 260, 260, 269, 271, 271, 274, 279, 279, 284, 284, 287, 289, 309, 311, 317, 319, 319, 323, 323, 444, 466, 466, 470, 480, 484, 558, 560, 560, 563, 567, 567, 578, 578, 578, 578, 587, 587]}, "(ζ, ζ, 0)": {"ζ = 0": [0, 0, 0, 137, 137, 137, 156, 156, 156, 158, 158, 158, 164, 164, 173, 186, 186, 186, 195, 195, 201, 201, 201, 206, 206, 206, 209, 209, 209, 210, 210, 210, 216, 216, 216, 223, 223, 223, 238, 244, 244, 244, 244, 244, 245, 253, 268, 268, 268, 271, 271, 271, 274, 274, 274, 281, 281, 281, 294, 294, 294, 303, 303, 305, 305, 307, 307, 307, 326, 449, 449, 449, 449, 483, 483, 560, 560, 560, 565, 565, 565, 581, 581, 581, 582, 582, 582], "ζ = 1/2*": [84, 84, 121, 128, 129, 131, 144, 145, 157, 162, 163, 165, 167, 174, 174, 176, 181, 185, 188, 189, 193, 194, 201, 203, 205, 205, 207, 211, 215, 218, 219, 219, 221, 224, 226, 229, 229, 229, 232, 232, 233, 240, 240, 246, 247, 248, 249, 252, 255, 259, 265, 265, 269, 272, 272, 277, 277, 280, 280, 288, 294, 307, 308, 308, 309, 315, 317, 317, 324, 447, 458, 462, 462, 482, 482, 559, 559, 562, 565, 566, 566, 578, 579, 579, 583, 584, 584], "ζ = 1": [112, 112, 114, 120, 120, 140, 146, 146, 149, 149, 169, 172, 172, 172, 174, 175, 183, 184, 184, 194, 197, 199, 200, 205, 206, 208, 208, 210, 210, 217, 222, 222, 224, 224, 225, 225, 225, 225, 227, 229, 235, 235, 241, 243, 243, 245, 252, 256, 256, 260, 260, 260, 269, 271, 271, 274, 279, 279, 284, 284, 287, 289, 309, 311, 317, 319, 319, 323, 323, 444, 466, 466, 470, 480, 484, 558, 560, 560, 563, 567, 567, 578, 578, 578, 578, 587, 587]}, "(ζ, ζ, ζ)": {"ζ = 0": [0, 0, 0, 137, 137, 137, 156, 156, 156, 158, 158, 158, 164, 164, 173, 186, 186, 186, 195, 195, 201, 201, 201, 206, 206, 206, 209, 209, 209, 210, 210, 210, 216, 216, 216, 223, 223, 223, 238, 244, 244, 244, 244, 244, 245, 253, 268, 268, 268, 271, 271, 271, 274, 274, 274, 281, 281, 281, 294, 294, 294, 303, 303, 305, 305, 307, 307, 307, 326, 449, 449, 449, 449, 483, 483, 560, 560, 560, 565, 565, 565, 581, 581, 581, 582, 582, 582], "ζ = 1/4*": [52, 52, 94, 130, 130, 137, 148, 148, 154, 159, 164, 164, 170, 170, 178, 178, 181, 184, 190, 190, 197, 197, 198, 200, 200, 209, 209, 210, 212, 215, 218, 218, 218, 222, 222, 225, 227, 227, 233, 235, 241, 241, 246, 246, 246, 253, 255, 260, 260, 267, 267, 270, 271, 271, 274, 277, 281, 281, 282, 294, 294, 305, 305, 307, 307, 311, 311, 313, 326, 448, 454, 454, 457, 483, 483, 559, 562, 562, 565, 565, 566, 579, 580, 580, 583, 583, 583], "ζ = 1/2": [99, 99, 99, 99, 126, 144, 144, 161, 162, 169, 169, 172, 172, 174, 175, 180, 180, 180, 181, 181, 196, 196, 196, 196, 199, 200, 211, 211, 216, 217, 218, 220, 221, 221, 226, 226, 228, 229, 231, 231, 236, 239, 239, 243, 244, 244, 254, 254, 256, 262, 262, 271, 271, 271, 271, 274, 278, 280, 280, 296, 296, 307, 307, 308, 308, 314, 314, 317, 324, 449, 458, 458, 463, 482, 482, 558, 562, 562, 566, 566, 566, 579, 579, 579, 583, 583, 583]}}, "density_of_states": {"bin_width_cm-1": 40, "percent_of_modes": [0, 1, 3, 7, 15, 22, 18, 11, 1, 0, 0, 5, 2, 2, 12]}, "mean_frequency_cm-1": 288, "mean_frequency_by_element_cm-1": {"Ti": 221, "Co": 231, "B": 510}, "debye_temperature_of_the_mean_frequency_K": 552, "widest_gap_cm-1": 118, "branch_groups": [{"branches": 69, "range_cm-1": [0, 326], "kinetic_energy_percent": {"Co": 85, "Ti": 13}}, {"branches": 4, "range_cm-1": [444, 470], "kinetic_energy_percent": {"B": 88, "Co": 12}}, {"branches": 2, "range_cm-1": [480, 484], "kinetic_energy_percent": {"B": 88, "Co": 12}}, {"branches": 6, "range_cm-1": [558, 568], "kinetic_energy_percent": {"B": 93}}, {"branches": 6, "range_cm-1": [577, 587], "kinetic_energy_percent": {"B": 92}}], "zero_point_energy_meV_per_atom": 53.5, "vibrational_free_energy_meV_per_atom": {"50 K": 53, "100 K": 52, "200 K": 43, "298 K": 24, "600 K": -70, "1000 K": -253}, "vibrational_entropy_J_per_K_mol_atoms": {"50 K": 0.7, "100 K": 4.4, "200 K": 13.9, "298 K": 21.6, "600 K": 37.5, "1000 K": 49.8}, "isochoric_heat_capacity_J_per_K_mol_atoms": {"50 K": 2.2, "100 K": 9.4, "200 K": 17.6, "298 K": 20.9, "600 K": 23.8, "1000 K": 24.5}, "isochoric_specific_heat_at_298_K_J_per_g_K": 0.438, "mean_on_site_force_constant_N_per_m": {"Ti": 146, "Co": 205, "B": 172}, "rms_displacement_along_one_axis_at_298_K_Å": {"Ti": 0.067, "Co": 0.06, "B": 0.072}, "rms_displacement_along_one_axis_at_0_K_Å": {"Ti": 0.042, "Co": 0.037, "B": 0.058}}, "structure": {"cell": {"a": 10.459}, "sites": [["Ti", "4a", 0, 0, 0], ["Ti", "8c", 0.25, 0.25, 0.25], ["Co", "32f", 0.383, 0.383, 0.383], ["Co", "48h", 0, 0.1735, 0.1735], ["B", "24e", 0.2686, 0, 0]], "relaxed_in": "r²SCAN", "starting_structure": "a calculated one from the Materials Project"}, "ground_state": {"method": "r²SCAN", "program": "dft", "energy_above_hull_meV_per_atom": 77, "magnetic_order": "ferromagnetic"}, "notes_on_the_results": {"notes": ["The zone's boundary is listed only where a wave doubles the cell. The softest mode there has 86% of its kinetic energy on Co, and moves the atoms mostly across the wavevector. Co moves furthest.", "The forces are those of its calculated ferromagnetic order at 0 K."]}, "run_times": {"this_property": ["r²SCAN single point, 7 runs (29 atoms, 8×8×8 k-mesh, spin-polarised): 51 s to 10 min each on 16 vCPUs, summing to 36 min.", "r²SCAN single point, 19 runs (58 atoms, 256 k-points, spin-polarised): 9.0 to 48 min each on 32 vCPUs, summing to 7.9 h.", "phonopy, phonon spectrum and thermal properties from given force constants (29 atoms): 2 s on 4 vCPUs (Intel Xeon).", "phonopy, phonon density of states from given force constants (29 atoms): 2 s on 4 vCPUs (Intel Xeon).", "phonopy, phonon dispersion from given force constants (29 atoms): 1 s on 4 vCPUs (Intel Xeon).", "Together these used 263 vCPU-hours."]}}